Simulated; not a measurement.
{"step": "SiI3N(CH3)2* → SiI2N(CH3)2* + I*", "face": "NbSi₂(10-12)", "about": "Part of a network of reactions for the thermal atomic layer deposition of NbSi2 on itself. The slab was cut from the crystal at rev-vdW-DF2's lattice (a = 4.810, c = 6.607 Å), and is 7.6 Å thick, with its lowest 52% of atoms held and Si outermost. In rev-vdW-DF2 it had the lowest surface energy, by only 1 to 3%, of 24 endings of 6 low-index faces that aren't polar, each in its smallest cell, at chemical potentials midway between those of the film's equilibria with its two neighbouring solids. In rev-vdW-DF2's tests of this slab with Cl, CO and an adatom, a finer k-mesh than the energies' moved an energy of adsorption by up to 0.006 eV (0.5%), a wider cell (where the site was the same) by 0.01 eV (1.0%), and more held layers by 0.03 eV (2.5%), where the percentages are of those energies' mean size.", "method": "Plane-wave PAW DFT in our DFT code. rev-vdW-DF2 made the structures and vibrations, from starts that learned potentials proposed, and r²SCAN+rVV10, optB88-vdW and RPBE are single points on those structures. optB88-vdW is close kin to rev-vdW-DF2, so their agreement shows little, and RPBE has no dispersion, so it binds large fragments too weakly. A star marks what is adsorbed. Each fragment is alone in its cell on a clean face, where a film that grows is crowded and rough. Energies are electronic, with no zero-point energy unless they say so. The slab is Nb27Si60, with its lowest 45 atoms held, in a cell of 1.53 nm² by 27.5 Å, with a dipole correction. Its k-mesh is 2×2 shifted for structures and 3×3 shifted for energies, which are extrapolated from a Gaussian smearing of 0.2 eV. Each energy had a search for lower electronic states. rev-vdW-DF2's also tested for a magnet, and the other methods have spin only where it found one. Wavenumbers are with the slab held still, so by the reduced mass the stretch of a bond to one of its atoms is too low, by up to about half where that atom is much the lighter. Reactants and products are each at their lowest found, and apart, from runs that aren't among those timed here. For a metal complex that any cycle doses, a whole silane, H2, O2, O3 and N2O, that is only among the forms in which it lands from the gas. Free molecules and solids were relaxed in rev-vdW-DF2 too, in cells and meshes of their own, and each method has one cutoff for them and the slab. Atoms count as bonded within 1.22 times the sum of their covalent radii plus 0.1 Å, and hollows of different stacking aren't told apart.", "search": "The learned potential PET-MAD began 18 scans and 40 guesses with the bonds half made, and refined the lowest, which it also tried at 24 other places. Another learned potential climbed from 32 copies of the lowest tops. DFT tried 3 of the lowest paths, and a lower one may exist. Moves between sites and conformers are taken to be faster than the step. One calculator jumped between all these structures, which is the likely cause of any warning on its trajectory's energy.", "known_errors": ["Against 15 barriers of small molecules on Ru, Rh, Ir and NiAl, derived from measurements (three are those of functionals that match molecular beams, one of them RPBE), the mean absolute error was 0.41 eV (46% of the mean size) in rev-vdW-DF2, 0.50 (55%) in r²SCAN+rVV10, 0.35 (39%) in optB88-vdW and 0.16 (18%) in RPBE. On average rev-vdW-DF2 put the 7 from the gas 0.56 eV (77%) too low, the 5 splittings on the surface 0.29 eV (31%) too low and the 3 recombinations 0.28 eV (22%) too high. In rev-vdW-DF2, 29 differences between them of over 0.2 eV (0.87 on average) were 58% off, and 86% had the right sign. So rev-vdW-DF2 missed our pass mark (0.2 eV and 25%, with differences under 50% off and 85% right in sign). RPBE met it. Trends between faces are barely tested. No measured case had a halogen, a precursor or a large ligand, or was on Mo or a silicide.", "A random 162 steps were searched again on PET-MAD alone, about three times as hard and from another seed. In rev-vdW-DF2 its top was over 0.1 eV lower (about 14% of a typical barrier) in 24, and that much higher in 11. Only 10 of the lower ones were converged saddles that lead to the products, and those were at most 0.5 eV lower.", "As a test of the program alone, VASP made r²SCAN+rVV10 single points on the same structures for 1099 steps of smaller fragments without spin. Its barriers differed from our DFT code's by a mean 0.004 eV (0.6% of their mean size), and by at most 0.03."], "outcome": "The top is a saddle that was converged on DFT's forces, with a negative curvature along its mode. DFT relaxations from its two sides gave the structures before and after it. Those could stop at 0.05 eV/Å, so either may be a shelf and no true minimum.", "top_above_the_reactants_eV": {"rev-vdW-DF2": 0.07, "r²SCAN+rVV10": 0.18, "optB88-vdW": 0.05, "RPBE": 0.11, "range": "0.13 eV, 127% of their mean size (0.13 eV without RPBE)"}, "top_above_the_free_molecule_eV": {"rev-vdW-DF2": -1.02, "r²SCAN+rVV10": -0.86, "optB88-vdW": -1.05, "RPBE": 0.66, "range": "1.71 eV, 191% of their mean size (0.19 eV without RPBE)", "signs": "differ, but only by RPBE's"}, "reaction_energy_eV": {"rev-vdW-DF2": -1.73, "r²SCAN+rVV10": -1.82, "optB88-vdW": -1.64, "RPBE": -1.54, "range": "0.28 eV, 17% of their mean size (0.18 eV without RPBE)", "signs": "agree"}, "rates": {"about": "By transition-state theory, at kT/h over the highest in free energy of the top and the two sides, with no tunnelling, diffusion or count of equivalent paths. Where two fragments meet, a constant is per site, and is to be multiplied by both coverages. The adsorbate's atoms vibrate harmonically on a rigid slab, with imaginary modes and those under 50 cm⁻¹ raised to that, which understates the entropy of what is loosely bound.", "°C": [200, 300, 400], "forward": {"rev-vdW-DF2_zero_point_change_to_the_top_eV": -0.01, "rev-vdW-DF2_prefactor_over_the_top_at_300_°C_per_s": "1.7e+12", "log10_rate_constant_per_s": {"rev-vdW-DF2": [11.6, 11.7, 11.8], "r²SCAN+rVV10": [10.5, 10.8, 11.0], "optB88-vdW": [11.8, 11.9, 12.0], "RPBE": [11.2, 11.4, 11.5], "range": [1.3, 1.1, 1.0], "range_without_RPBE": [1.3, 1.1, 1.0]}}, "backward": {"rev-vdW-DF2_zero_point_change_to_the_top_eV": -0.01, "rev-vdW-DF2_prefactor_over_the_top_at_300_°C_per_s": "2.8e+12", "log10_rate_constant_per_s": {"rev-vdW-DF2": [-6.6, -3.3, -0.9], "r²SCAN+rVV10": [-8.7, -5.0, -2.4], "optB88-vdW": [-5.5, -2.4, -0.1], "RPBE": [-5.0, -2.0, 0.2], "range": [3.7, 3.0, 2.6], "range_without_RPBE": [3.2, 2.6, 2.3]}}, "from_the_gas": {"about": "Of an ideal gas that is trapped at every collision, and then either leaves or takes this step, on 15 sites a nm².", "collisions_per_site_and_s_at_10_Pa": [3800.0, 3400.0, 3200.0], "log10_chance_per_collision": {"rev-vdW-DF2": [0.0, 0.0, -0.1], "r²SCAN+rVV10": [0.0, -0.2, -0.8], "optB88-vdW": [0.0, 0.0, -0.1], "RPBE": [-14.4, -13.0, -12.0], "range": [14.4, 13.0, 11.9], "range_without_RPBE": [0.0, 0.2, 0.7]}}}, "in_rev-vdW-DF2": {"apart": {"SiI3N(CH3)2*": "N to 1 Si; I to 1 Nb and 1 Si", "SiI2N(CH3)2*": "N to 1 Si; Si to 1 Nb and 1 Si; I to 1 Nb", "I*": "I to 1 Nb and 1 Si"}, "along_the_path": {"before": {"eV_against_the_top_on_the_structures_mesh": -0.04, "parting_Si10–I11_Å": 2.57, "bonded": "N to 1 Si; I to 1 Nb and 1 Si"}, "top": {"eV_against_the_top_on_the_structures_mesh": 0.0, "parting_Si10–I11_Å": 2.88, "bonded": "N to 1 Si; I to 1 Nb and 1 Si"}, "after": {"eV_against_the_top_on_the_structures_mesh": -1.37, "parting_Si10–I11_Å": 3.88, "bonded": "N to 1 Si; Si to 1 Nb and 3 Si; I to 1 Nb and 1 Si; I to 1 Si"}}, "at_the_top": {"bonds_to_the_slab_Å": {"N5–Si(s)": [2.08], "I11–Si(s)": [2.73], "I11–Nb(s)": [2.91]}, "own_bonds_Å": {"C1–N5": 1.5, "N5–C6": 1.5, "N5–Si10": 1.93, "Si10–I11": 2.88, "Si10–I12": 2.55, "Si10–I13": 2.53}, "bader_charge_e": -0.56, "bader_charges_e": {"C1": 0.25, "N5": -1.43, "C6": 0.24, "Si10": 1.23, "I11": -0.27, "I12": -0.4, "I13": -0.38}, "work_function_eV": {"clean": 4.98, "with_it": 4.77}, "d_band_centre_of_the_bonded_atoms_when_clean_eV": 0.64, "largest_move_of_a_slab_atom_Å": 0.54, "wavenumbers_cm-1": "5i 23 27 41 44 55 59 80 96 110 155 196 221 240 263 297 318 348 365 446 491 840 974 1065 1081 1131 1188 1376 1400 1415 1428 1434 1446 2928 2931 2997 3001 3026 3033", "structure_Å": "C1 0.00 0.00 2.33; H2 0.33 -0.80 1.64; H3 0.17 -0.32 3.37; H4 0.58 0.91 2.12; N5 -1.46 0.26 2.12; C6 -2.20 -1.00 2.47; H7 -2.05 -1.24 3.53; H8 -1.81 -1.82 1.86; H9 -3.27 -0.88 2.27; Si10 -2.14 1.64 3.29; I11 -4.73 1.85 2.04; I12 -1.53 0.82 5.62; I13 -0.66 3.61 2.73; Si(s) -1.82 0.75 0.13; Nb(s) -3.82 2.29 -0.69; Si(s) -6.26 1.09 -0.08"}}, "notes": ["SiI3N(CH3)2* is taken as it lands from the gas, with no full bond from its Si to the slab. A form with one may be much lower, and may be the one in which it lands on another face.", "Past the top further bonds part, to give SiIN(CH3)2* + 2 I*, so the path doesn't end at the equation's products, and any backward rate follows only from detailed balance.", "In RPBE the reactant lies above the free molecule at this structure, so that method's rates here mean little."], "run_times": ["a search for a fragment's poses with the learned potential PET-MAD (100 atoms): 952 s on 16 vCPUs (AMD EPYC).", "a search for a step's saddles with the learned potential PET-MAD (100 atoms): 1,585 s on 16 vCPUs (AMD EPYC).", "rev-vdW-DF2 search for a saddle and its ends in our DFT code, with the learned potential PET-MAD choosing the steps, 2 runs (100 atoms): 731 to 1,510 s each on 16 vCPUs (AMD EPYC).", "rev-vdW-DF2 relaxation of a slab in our DFT code (87 atoms): 33 s on 16 vCPUs (AMD EPYC).", "rev-vdW-DF2 single point on a slab in our DFT code, with a search for lower electronic states, 3 runs (87 to 100 atoms): 26 to 355 s each on 16 vCPUs (AMD EPYC).", "r²SCAN+rVV10 single point on a slab in our DFT code, with a search for lower electronic states, 2 runs (87 to 100 atoms): 167 to 172 s each on 16 vCPUs (AMD EPYC).", "optB88-vdW single point on a slab in our DFT code, with a search for lower electronic states, 2 runs (87 to 100 atoms): 63 to 107 s each on 16 vCPUs (AMD EPYC, Intel Xeon).", "RPBE single point on a slab in our DFT code, with a search for lower electronic states, 2 runs (87 to 100 atoms): 49 to 73 s each on 16 vCPUs (AMD EPYC, Intel Xeon).", "searches for saddles and their ends with a learned potential, and not DFT (100 atoms): 27 s on one shared H100.", "rev-vdW-DF2 force constants of an adsorbate by finite differences in our DFT code, 3 runs (100 atoms): 419 to 761 s each on 16 vCPUs (AMD EPYC)."]}